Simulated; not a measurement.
{"property": "nucleation of a metal on a surface: a small cluster, flat against heaped", "metal": "Ru", "atoms": 4, "substrate": "bare monoclinic WO₃(001)", "series": ["Ru clusters on bare monoclinic WO₃(001), by the number of atoms", "Clusters of 4 atoms on bare monoclinic WO₃(001), by the metal", "Clusters of 4 Ru atoms, by the substrate"], "slab": "The slab was cut from the bulk crystal, with 4 layers of octahedra, of which the lowest 2 are held. Half of the outer W keep their upright O. Its back is bare and relaxed. Its cell has 128 atoms. The crystal's relaxed lattice is up to 2.5% from the measured one (Acta Cryst. B 25, 1420), and the slab's W planes lie 3 to 4% further apart than in that relaxed crystal. A metal can give electrons to this oxide's low empty band. Its energies would then depend more on the cell, the k-mesh and any self-trapping, which weren't tested here.", "method": "Plane-wave PAW DFT, with a dipole correction, a 2×2 k-mesh and 0.03 eV of Gaussian smearing, from which the energies are extrapolated to none. r²SCAN+rVV10 (cutoff 570 eV) chose the structures. PBEsol (510 eV) and rev-vdW-DF2 (510 eV) relaxed those again wherever they give a value, with no wider search. All are on r²SCAN+rVV10's lattice. HSE06+D3(BJ) (510 eV) gives single points on r²SCAN+rVV10's structures. In the DFT code each final energy had a search for lower electronic states with collinear spins, which doesn't try every magnetic order. There is no spin–orbit, zero-point or thermal term, and no vibrations were calculated. The free atom is in each method's lowest state, which needn't be the real atom's.", "search": "The learned potentials PET-MAD-S v1.6.0 and PET-OMat-S v1.0.0 (with D3) and a third one relaxed 602 random, grown and altered starts, some of them as deep as the lone adatom, and any that split or came within 4.3 Å of its periodic image was dropped. r²SCAN+rVV10 at 450 eV on a 1×1 k-mesh shifted off Γ began to relax 29 of their low structures, and went on with 9, of which 3 had the full settings. A potential also chose some of the relaxations' steps, but every structure here ends on DFT's own forces (at most 0.06 eV/Å, or 0.08 in the other relaxed methods).", "definitions": "A cluster is heaped if an atom sits on top of others, or stands over 1.2 Å above one and clearly further from the slab, so an upright one counts. Any other is called flat, and can be tilted, puckered or even three-dimensional. Either may be a saddle. One under which a bond of the slab has parted counts apart, as reacted. Reactions, alloying and defects weren't searched for. But for their difference, the energies are of the lower of flat and heaped, and a positive binding is a gain.", "known_errors": "This method missed our own marks against measurements. In r²SCAN+rVV10, dimers' binding on metals had a median error of 47% (0.09 eV; always guessing the measured median gives 34%), too strong in 6 of 14, with the right sign in 10 of 11 changes over 0.1 eV. Lone atoms' binding, nearly all on metals, had a median error of 26% (0.53 eV; always guessing the measured median gives 15%), too strong in 21 of 26, with the right sign in 48 of 62 changes over 0.1 eV. Whether the flat cluster of six is the lower gave the observed wetting in 50 of 59 pairs, and wrongly said 'wets' in 9 and 'does not wet' in 0, while guessing that metals alone are wetted gets 50. No nitride, silica or passivated face was among these. A search of twice the effort from another seed, on 25 random pairs of this sort, ended over 0.1 eV lower for 8 of 129 structures and as much higher for 1 (by at most 1.2 eV, or 11% of that one's binding against free atoms). It found 6 forms that the first hadn't, and missed 3. With a denser mesh (and a metal one layer thicker) or a wider sheet, the binding per atom of 12 clusters of four against free atoms moved by at most 0.09 eV (2%). Heaped less flat moved by at most 0.11 eV (10% of its mean size), but for one case whose new search missed the lowest heap, by 2.0 eV.", "doubts": ["Some of these results are doubtful; see the notes after them."], "note": "Its flat form's atoms differ in height by 1.0 Å, so that form isn't a level layer.", "energies_eV": {"heaped less flat, for the whole cluster (positive if flat is lower)": {"r²SCAN+rVV10": 1.03, "PBEsol": 1.29, "rev-vdW-DF2": 1.07, "HSE06+D3(BJ)": 0.85}, "binding per atom, against lone adatoms": {"r²SCAN+rVV10": 0.77, "PBEsol": 1.07, "rev-vdW-DF2": 1.29, "HSE06+D3(BJ)": 0.56}, "binding of the last atom, against a lone adatom": {"r²SCAN+rVV10": 1.79, "PBEsol": 2.7, "rev-vdW-DF2": 2.89}, "energy per atom over the bulk metal": {"r²SCAN+rVV10": 2.3, "PBEsol": 2.31, "rev-vdW-DF2": 2.27}, "binding per atom, against free atoms": {"r²SCAN+rVV10": 4.37, "PBEsol": 5.46, "rev-vdW-DF2": 4.89, "HSE06+D3(BJ)": 3.46}, "binding against two clusters, of 2 and 2 atoms": {"r²SCAN+rVV10": 1.75, "PBEsol": 1.86, "rev-vdW-DF2": 2.13, "HSE06+D3(BJ)": 1.77}}, "agreement_on_the_sign": {"heaped less flat, for the whole cluster (positive if flat is lower)": "all 4 methods agree", "binding per atom, against lone adatoms": "all 4 methods agree"}, "structures_in_r²SCAN+rVV10": {"surface_cell_ang": [[10.42, 0.0], [-0.04, 10.42]], "flat": {"shape": "planar", "raised_atoms": 0, "distances_between_neighbours_ang": [2.22, 2.25, 2.26, 2.28, 3.18, 3.18], "each_atom's_nearest_in_the_slab_ang": ["O 2.04", "O 1.99, O 2.17", "O 2.04", "O 2.05, O 2.16"], "heights_over_the_clean_slab's_highest_atom_but_H_ang": [0.97, 0.2, 0.78, -0.01], "largest_move_of_a_slab_atom_but_H_ang": 0.4, "bader_charge_e": 1.66, "atoms'_Hirshfeld_moments_muB": [1.6, -0.1, 0.9, -0.6], "moment_of_the_cell_muB": 2.4, "work_function_eV": 4.95, "binding_within_the_cluster_lifted_off_and_frozen_eV": 10.32, "binding_of_that_frozen_cluster_to_the_slab_eV": 7.17, "distance_to_its_periodic_image_ang": 8.2, "atoms_from_its_middle_ang": ["Ru 1.04 1.10 0.49", "Ru -1.08 1.15 -0.28", "Ru 1.06 -1.14 0.29", "Ru -1.02 -1.12 -0.50"], "nearest_slab_atoms_ang": ["O -1.02 1.38 -2.26", "O 2.21 -2.53 -0.64", "O 2.49 2.05 -0.59", "O -1.50 -1.25 -2.48", "O -2.42 -2.77 -0.47", "O -2.85 2.38 -0.51", "W 0.08 -0.15 -2.94", "W -2.68 2.51 -2.27", "W -2.61 -2.82 -2.24", "O 1.12 -1.64 -2.93", "O 1.53 0.98 -2.86"]}, "heaped": {"shape": "three-dimensional", "raised_atoms": 1, "distances_between_neighbours_ang": [2.26, 2.31, 2.31, 2.43, 2.72, 2.74], "each_atom's_nearest_in_the_slab_ang": ["O 2.19, O 2.25, O 2.29", "O 2.05, O 2.14", "O 2.09", "O 3.76"], "heights_over_the_clean_slab's_highest_atom_but_H_ang": [0.05, 0.08, 0.83, 2.29], "largest_move_of_a_slab_atom_but_H_ang": 0.73, "bader_charge_e": 1.56, "atoms'_Hirshfeld_moments_muB": [1.1, 0.6, -1.6, -2.2], "moment_of_the_cell_muB": -1.6, "work_function_eV": 4.41, "binding_within_the_cluster_lifted_off_and_frozen_eV": 9.85, "binding_of_that_frozen_cluster_to_the_slab_eV": 6.62, "distance_to_its_periodic_image_ang": 8.3, "atoms_from_its_middle_ang": ["Ru -1.33 -0.21 -0.76", "Ru 0.84 -1.00 -0.73", "Ru 0.89 1.18 0.02", "Ru -0.40 0.03 1.48"], "nearest_slab_atoms_ang": ["O 1.01 -1.41 -2.73", "O 2.14 2.57 -0.90", "O 2.30 -2.56 -0.87", "O -1.58 -0.82 -2.85", "O -2.65 -2.02 -0.89", "O -2.39 1.77 -1.20", "W 0.00 0.16 -3.35", "W 2.64 -2.56 -2.62", "W -2.68 -2.44 -2.59", "O 1.52 1.21 -3.18", "O -1.06 1.67 -3.44"]}}, "states_in_HSE06+D3(BJ)": {"flat": {"moment_of_the_cell_muB": 2.6, "work_function_eV": 4.92}, "heaped": {"moment_of_the_cell_muB": -1.5, "work_function_eV": 4.33}, "clean slab": {"band_edges_from_the_vacuum_on_a_2x2_mesh_through_Gamma_eV": [-9.0, -6.79]}, "D3's_part_of_heaped_less_flat_which_can_jump_with_coordination_eV": 0.14}, "lone_adatom": {"binding_against_the_free_atom_eV": {"r²SCAN+rVV10": 3.6, "PBEsol": 4.39, "rev-vdW-DF2": 3.6, "HSE06+D3(BJ)": 2.9}, "in_r²SCAN+rVV10": {"each_atom's_nearest_in_the_slab_ang": ["O 2.07, O 2.16, O 2.31"], "heights_over_the_clean_slab's_highest_atom_but_H_ang": [-0.28], "largest_move_of_a_slab_atom_but_H_ang": 0.63, "bader_charge_e": 0.94, "atoms'_Hirshfeld_moments_muB": [2.7], "moment_of_the_cell_muB": 2.8, "work_function_eV": 5.9}}, "free_atom's_unpaired_electrons": {"r²SCAN+rVV10": 4.0, "PBEsol": 4.0, "rev-vdW-DF2": 4.0, "HSE06+D3(BJ)": 4.0}, "bulk_metal_cohesive_energy_eV": {"r²SCAN+rVV10": 6.67, "PBEsol": 7.77, "rev-vdW-DF2": 7.16}, "clean_slab_in_r²SCAN+rVV10": {"band_edges_from_the_vacuum_on_a_2x2_mesh_through_Gamma_eV": [-8.25, -6.91]}, "other_runs": "Those of the lone adatom, the clean slab and the other references are in this pair's record of two atoms, and each smaller cluster's in its own.", "notes_on_the_results": {"doubts": ["An atom of the heaped cluster of 3 lies 0.7 Å below the slab's highest atom but H, and so in the surface or a hollow of it.", "The program questioned the state or energy of the lone adatom in HSE06+D3(BJ) (dispersion_reference_change), the flat cluster in HSE06+D3(BJ) (dispersion_reference_change, excitonic_instability), the heaped cluster in HSE06+D3(BJ) (dispersion_reference_change) and the clean slab in HSE06+D3(BJ) (dispersion_reference_change)."]}, "run_times": ["relaxations with a learned potential, and not DFT, 5 runs (132 atoms): 2 to 28 s each on one shared H100.", "search for a cluster's structures on the learned potential PET-MAD-S v1.6.0 (132 atoms): 2,331 s on 8 vCPUs (AMD EPYC).", "search for a cluster's structures on the learned potential PET-OMat-S v1.0.0 (132 atoms): 1,866 s on 8 vCPUs (AMD EPYC).", "r²SCAN+rVV10 points of a first look at a cluster, in the DFT code, 14 runs (132 atoms): 604 to 2,046 s each on 8 vCPUs (AMD EPYC, AMD EPYC 9755, Intel Xeon).", "r²SCAN+rVV10 points of a first look at a cluster (first steps chosen on PET-OMat-S v1.0.0, corrected to them), in the DFT code, 7 runs (132 atoms): 596 to 1,566 s each on 8 vCPUs (AMD EPYC, AMD EPYC 9755, Intel Xeon).", "r²SCAN+rVV10 points of a first look at a cluster (first steps chosen on PET-MAD-S v1.6.0, corrected to them), in the DFT code, 8 runs (132 atoms): 699 to 2,230 s each on 8 vCPUs (AMD EPYC, AMD EPYC 9755, Intel Xeon).", "r²SCAN+rVV10 points that relax a cluster, in the DFT code, 4 runs (132 atoms): 440 to 2,316 s each on 8 vCPUs (AMD EPYC, AMD EPYC 9755, Intel Xeon).", "r²SCAN+rVV10 points that relax a cluster (first steps chosen on PET-OMat-S v1.0.0, corrected to them), in the DFT code, 3 runs (132 atoms): 1,258 to 4,388 s each on 8 vCPUs (AMD EPYC, Intel Xeon).", "r²SCAN+rVV10 points that relax a cluster (first steps chosen on PET-MAD-S v1.6.0, corrected to them), in the DFT code, 2 runs (132 atoms): 1,006 to 3,722 s each on 8 vCPUs (AMD EPYC, Intel Xeon).", "r²SCAN+rVV10 points that relax a cluster, with the search for lower states, in the DFT code, 2 runs (132 atoms): 4,910 to 6,735 s each on 16 vCPUs (Intel Xeon).", "r²SCAN+rVV10 points that relax a cluster, with the search for lower states (first steps chosen on PET-MAD-S v1.6.0, corrected to them), in the DFT code (132 atoms): 4,917 s on 16 vCPUs (Intel Xeon).", "search for a cluster's structures at the lone adatom's depth, on the learned potential PET-MAD-S v1.6.0 (132 atoms): 291 s on 16 vCPUs (AMD EPYC).", "search for a cluster's structures at the lone adatom's depth, on the learned potential PET-OMat-S v1.0.0 (132 atoms): 200 s on 16 vCPUs (AMD EPYC).", "PBEsol points that relax a cluster, with the search for lower states, in the DFT code (132 atoms): 834 s on 16 vCPUs (Intel Xeon).", "rev-vdW-DF2 points that relax a cluster, with the search for lower states, in the DFT code (132 atoms): 2,175 s on 16 vCPUs (Intel Xeon).", "HSE06+D3(BJ) single point of a cluster on its slab, with the search for lower states, in the DFT code, 2 runs (132 atoms): 227 to 420 s each on one H100.", "r²SCAN+rVV10 single points of a cluster lifted off its slab, with the search for lower states, in the DFT code, 2 runs (4 atoms): 277 to 546 s each on 8 vCPUs (AMD EPYC, Intel Xeon).", "PBEsol points that relax a cluster, with the search for lower states (first steps chosen on PET-MAD-S v1.6.0, corrected to them), in the DFT code (132 atoms): 816 s on 16 vCPUs (Intel Xeon).", "rev-vdW-DF2 points that relax a cluster, with the search for lower states (first steps chosen on PET-MAD-S v1.6.0, corrected to them), in the DFT code (132 atoms): 729 s on 16 vCPUs (Intel Xeon)."]}